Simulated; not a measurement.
{"material": "amorphous SiO₂/largely crystalline HfO₂ with an oxide layer of 50% Nb and 50% Sc, at 10.9×10¹⁴ cations/cm²", "family": "thinner and thicker dipole layers between amorphous silica and largely crystalline hafnia", "design": {"dopant": "Nb", "codopant": "Sc", "share": 50, "cations": 12}, "added_cations_1e14_per_cm2": {"Nb": 5.44, "Sc": 5.44}, "method": "Learned potentials made this structure. NEP89 quenched the two films, and PET-MAD relaxed them, and then, with every mass set to 25 u, melted the middle of the stack at 5000 K, held it at 3200 K for 4.5 ps, cooled it to 1400 K in 9 ps and then to 100 K, and relaxed it. r²SCAN in our DFT code at 500 eV (PAW, Γ point, dipole correction) then relaxed it for up to 12 steps, towards 0.12 eV/Å. Atoms tagged 0 stayed where the potentials put them, and those tagged 2 moved as one body. The undoped stacks' and crystalline oxides' values were calculated beforehand in our DFT code, with the same PAW files. A threshold shift is the vacuum step of a blank, which is the same stack with a layer of HfO₂, less this stack's. The blank's layer has as many cations as this one. What HSE06 adds to the blank is taken from a blank with eight. No cell was tested for whether bonds still join the silica to the hafnia.", "check_against_measurements": {"summary": "At these doses this method failed its check, on La, Al and Y. With 4 cations their shifts from the blank were 0.165 V off (root mean square), where predicting no shift gives 0.166, and with 12 they were 0.37 V off, against 0.29. From the stack with no layer, which wasn't the check's zero, they were 0.05 and 0.20 V off. At both doses the three came out in the measured order, and differences between them were 0.04 and 0.31 V off, against 0.26 and 0.47 for predicting none. The measured values were interpolated or scaled from other doses. The other elements, and the gap, thickness and energy, are unchecked.", "properties": {}}, "limits": "There is no silicon channel, gate metal or fixed charge, and the layer was put at the interface by hand. The potentials have no explicit long-range electrostatics. PET-MAD's energies favour large dipoles more than r²SCAN's do, so it probably exaggerates differences between layers. The slab's free faces can set its gap. The melt's height is fixed by an assumed volume for each oxide, which the added thickness mostly repeats.", "zero_of_the_shifts": "The blank only adds HfO₂ to HfO₂, which should shift nothing, yet its vacuum step lies 0.41 ± 0.05 V from that of the stack with no layer, for an unknown cause. So the zero of these shifts is unsure by about that much, and those from the blank were mostly more negative than the measured ones. This layer's mean shift is negative from the blank and positive from the stack with no layer, so the calculation doesn't show which way it moves a threshold.", "cells": 128, "threshold_shift_V": {"mean": -0.199, "standard_error": 0.065}, "added_thickness_angstrom": {"mean": 4.074, "standard_error": 0.022}, "slab_gap_r2SCAN_plus_HSE06_opening_eV": {"mean": 4.27, "standard_error": 0.055}, "energy_per_cation_from_crystalline_oxide_eV": {"mean": 0.109, "standard_error": 0.023}, "single_cells_shifts_V": [0.27, -0.67, 0.31, 1.9, -0.97, -0.05, -0.18, -0.46, 0.16, 0.85, 0.35, 0.47, -1.63, 0.86, -0.62, -0.41, 0.77, -1.27, 0.12, -0.06, -1.79, -0.42, 1.02, -0.55, -1.51, -0.77, -0.3, 0.03, -0.56, 0.96, -0.57, -0.31, -0.92, 0.29, -0.41, 0.23, -2.4, -0.22, 0.73, -1.02, 0.61, -1.27, -0.92, 0.47, -0.82, -1.15, 1.37, 0.22, -0.69, -0.22, -0.17, -1.0, -0.3, 0.28, 0.15, 0.1, 0.94, -0.12, -0.56, -0.01, 0.7, -0.87, 0.86, 0.14, -1.14, 0.49, 0.4, -0.47, 0.22, 0.61, -0.78, -0.93, 1.0, -0.31, -0.94, -0.2, -1.08, -1.03, -0.63, 0.92, 0.02, -0.54, 0.98, 0.32, -0.21, 0.58, 0.19, -0.25, -0.13, -1.02, 0.32, -0.1, 0.39, -1.02, 0.2, -1.06, 0.01, -0.9, -1.01, -0.52, 0.19, 0.22, -0.98, 0.19, -0.22, -1.42, -0.1, -0.04, -0.42, -0.51, -0.01, -0.48, -0.23, -0.28, 0.49, -1.31, 1.41, -0.64, -0.58, 0.85, -0.69, 0.45, 0.29, 0.35, -0.73, -1.48, -0.44, -0.86], "report": "Means over 128 cells, each ± its standard error. Learned potentials melted, quenched and relaxed them, and r²SCAN relaxed their middles further.\nThreshold shift from the blank: −0.20 ± 0.06 V. Single cells scatter by 0.73 V, with quartiles of −0.70, −0.21 and +0.29 V.\nThat is a dipole of −0.05 ± 0.02 D for each added cation, counted positive where the hafnia's side is positive.\nFrom the stack with no layer, the shift would be +0.21 ± 0.07 V. At this dose that zero came nearer the measurements, on the three elements that were compared.\nFormal ionic charges on the same atoms, with no electronic screening, would give −0.22 ± 0.35 V from the blank.\nIn 4 of the cells, HSE06 at fixed atoms moves the shift by −0.01 ± 0.03 V. That isn't included.\nNo measured shift was compared for Nb.\nMeasured with Sc alone, in other stacks: −0.05 V for a whole film of its oxide, with fixed charge taken out (Adachi et al., ECS Transactions 11(4), 157, 2007).\nNb: effective coordination number 4.7, with Nb–O bonds of 1.92 Å. Of its oxygens, 21% also bind Si and 45% Hf. Its depths have a standard deviation of 1.9 Å.\nSc: effective coordination number 4.9, with Sc–O bonds of 2.07 Å. Of its oxygens, 29% also bind Si and 46% Hf. Its depths have a standard deviation of 2.4 Å.\nAgainst the stack with no layer, Si–O–Si bridges change by −1.8 ± 0.2 a cell, and oxygens on just one Si by +3.6 ± 0.4. Against the blank, whose HfO₂ itself opens about two bridges, they change by +0.6 ± 0.2 and −1.2 ± 0.4.\nThickness added to the stack with no layer: +4.07 ± 0.02 Å. The melt was held 4.03 Å taller, by an assumed 37.1 Å³ for each added cation with its oxygen, so this thickness mostly repeats an input.\nGap of the whole slab: 4.27 ± 0.05 eV, against 5.10 in the blank. It is r²SCAN's mean of 3.18 eV, plus the 1.09 eV that HSE06 adds in 4 of the cells.\nIn r²SCAN the highest filled state lies 95% on O, with 35% in the two unmelted outer layers. In r²SCAN the lowest empty state lies 61% on Nb, 32% on O, with 1% in the two unmelted outer layers. A state's shares are as our DFT code divides it among the atoms, and another division would give other shares.\nEnergy to take in a cation from Nb₂O₅ (space group 15, relaxed in r²SCAN in VASP) and Sc₂O₃ (space group 206, relaxed in r²SCAN in VASP): +0.11 ± 0.02 eV. It includes what the fast quench leaves in the glass.\nThe blank's layer has as many cations as this one. What HSE06 adds to the blank is taken from a blank with eight. No cell was tested for whether bonds still join the silica to the hafnia.\nr²SCAN's root mean square force on the melted atoms was 0.17 eV/Å before it relaxed them. The largest force left in a cell has a median of 0.10 eV/Å, and is at most 2.59.", "run_times": ["melt and quench of 2 cells with the learned potential PET-MAD, 64 runs (180 atoms): 2,268 to 5,567 s each on 4 vCPUs (AMD EPYC, Intel Xeon).", "r²SCAN relaxation in our DFT code, 128 runs (180 atoms): 93 to 1,139 s each on 16 vCPUs (AMD EPYC, Intel Xeon).", "HSE06 single point in our DFT code, 4 runs (180 atoms): 490 to 1,133 s each on 16 vCPUs (AMD EPYC, Intel Xeon)."]}